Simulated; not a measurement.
{"formula": "RbZn13", "space_group": "Fm-3c", "property": "electric field gradients and quadrupole couplings", "method": {"name": "r²SCAN", "program": "dft", "known_error": "In our tests on 74 crystals, 83 quadrupole couplings of various elements lay typically 10% from the measured ones, and within 25% four times in five, though small ones can be far off."}, "notes": ["The gradients are for atoms at rest. Vzz is the tensor's principal value of largest size. A coupling is the size of eQVzz/h, for the isotope's tabulated quadrupole moment Q (Stone, IAEA, INDC(NDS)-0833, 2021). A site's number counts its element's sites in the structure's order."], "caution": "Some of these results are doubtful; see the notes after them.", "values": {"sites": {"Rb": {"Vzz_1e21_V_per_m2": 0.0}, "Zn1": {"Vzz_1e21_V_per_m2": 0.0}, "Zn2": {"Vzz_1e21_V_per_m2": -2.73, "asymmetry": 0.14, "Vzz_axis": "at 35° to its shortest bond (to Zn)", "isotope": "67Zn", "quadrupole_coupling_size_MHz": 8.04, "highest_NQR_line_MHz": 2.4}}}, "structure": {"cell": {"a": 12.212}, "sites": [["Rb", "8a", 0.25, 0.25, 0.25], ["Zn", "8b", 0, 0, 0], ["Zn", "96i", 0, 0.1183, 0.1797]], "relaxed_in": "r²SCAN", "starting_structure": "a calculated one from the Materials Project"}, "ground_state": {"method": "r²SCAN", "program": "dft", "energy_above_hull_meV_per_atom": 0, "magnetic_order": "none"}, "notes_on_the_results": {"notes": ["At Zn2, a coarser mesh of k-points changes the gradient by 5%."]}, "run_times": {"this_property": ["r²SCAN single point with electric field gradients (28 atoms, 6×6×6 k-mesh): 10 s on 16 vCPUs (AMD EPYC).", "r²SCAN single point with electric field gradients (28 atoms, 5×5×5 k-mesh): 23 s on 4 vCPUs (AMD EPYC).", "Together these used 4.2 vCPU-minutes."]}}